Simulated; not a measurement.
{"formula": "Cs3RbTl2H6", "space_group": "P-3m1", "property": "relaxed structure and formation energy", "method": {"name": "r²SCAN+rVV10", "program": "dft"}, "notes": ["A learned potential took the relaxation's first steps, and DFT finished it. No distortion of lower symmetry was looked for, except any that an order of spins or orbitals brings, so the crystal may be unstable against one.", "The values with spin–orbit coupling rest on a further run, with no atom moved. All the others leave it out.", "The hull is built from a list of measured and predicted phases of these elements, in the same method. Most of those were relaxed by a learned potential and then loosely by DFT, which in a few left the potential's cell as it was.", "Without spin–orbit coupling, which lowers free atoms of Tl, Pb, Bi and Po, the cohesive energy is too high.", "The formation energy leaves out zero-point energy, which matters with so much hydrogen.", "A label such as Cs1 counts that element's sites, in the structure's order.", "The formation energy is relative to bcc Cs, bcc Rb, hcp Tl and H₂ molecules.", "Our list of phases has no other structure of this formula, so none was compared.", "The gap in r²SCAN+rVV10 is typically 20 to 30% too narrow, by our tests."], "values": {"formation_energy_eV_per_atom": -0.22, "energy_above_hull_meV_per_atom": 0, "cohesive_energy_eV_per_atom": 2.04, "band_gap_eV": 1.8, "gap_is_direct": false, "least_direct_gap_eV": 2.19, "density_g_per_cm3": 4.9, "volume_Å3_per_atom": 25.37, "magnetic_order": "none", "formation_energy_with_spin_orbit_eV_per_atom": -0.219, "band_gap_with_spin_orbit_eV": 1.77, "least_direct_gap_with_spin_orbit_eV": 2.0, "dimensions_of_bonding": 3, "is_polar": false, "nearest_neighbours_Å": {"Tl–H": 2.01, "Rb–H": 2.73, "Cs–H": 3.28}, "neighbours": {"Cs1": "6 H at 3.28 Å", "Cs2": "9 H (6 at 3.30 and 3 at 3.43 Å)", "Rb": "6 H at 2.73 Å [RbH₆ octahedron]", "Tl": "3 H at 2.01 Å [TlH₃ trigonal pyramid]", "H": "1 Tl at 2.01 Å, 1 Rb at 2.73 Å and 4 Cs (1 at 3.28, 2 at 3.30 and 1 at 3.43 Å)"}, "shortest_distances_of_other_pairs_Å": {"Cs–Tl": 3.97}, "lowest_mixture_of_other_formulas": [{"formula": "CsH", "space_group": "Pm-3m", "share_of_atoms": 0.5, "formation_energy_eV_per_atom": -0.3, "structure_is_from": "the Materials Project"}, {"formula": "H2", "space_group": "I4/mmm", "share_of_atoms": 0.167, "formation_energy_eV_per_atom": -0.004, "structure_is_from": "the Materials Project"}, {"formula": "RbH", "space_group": "Fm-3m", "share_of_atoms": 0.167, "formation_energy_eV_per_atom": -0.279, "structure_is_from": "the Materials Project"}, {"formula": "Tl", "share_of_atoms": 0.167}], "energy_above_that_mixture_meV_per_atom": -22}, "structure": {"cell": {"a": 6.546, "c": 8.206}, "sites": [["Cs", "1a", 0, 0, 0], ["Cs", "2d", "1/3", "2/3", 0.3324], ["Rb", "1b", 0, 0, 0.5], ["Tl", "2d", "1/3", "2/3", 0.8486], ["H", "6i", 0.1915, 0.8085, 0.7011]], "relaxed_in": "r²SCAN+rVV10", "before_relaxation": {"source": "a calculated one from the Alexandria database", "space_group": "P-3m1", "cell": {"a": 6.645, "c": 8.289}, "sites": [["Cs", "1a", 0, 0, 0], ["Cs", "2d", "1/3", "2/3", 0.334], ["Rb", "1b", 0, 0, 0.5], ["Tl", "2d", "1/3", "2/3", 0.8493], ["H", "6i", 0.1911, 0.8089, 0.7013]]}}, "notes_on_the_results": {"notes": ["The CsH in the mixture lies 7 meV per atom below a measured form, which is in space group Fm-3m (COD 9008622).", "No moments survive from a start with parallel spins.", "The band gap is indirect, from Γ to K. The least direct gap lies at Γ."], "on_the_method": {"known_error": "On compounds with a large volume per atom in our tests, it missed measured formation enthalpies by 0.06 eV per atom and volumes by 1.7% on average. Its competing phases and elements may have used any of our builds. Put on one zero, their energies agreed within 0.13 meV per atom in nine of ten, but about one magnetic run in fifty ended in another state."}}, "run_times": {"relaxation_and_ground_state": ["The learned potential PET-MAD, first guess at the structure, which DFT may not use (12 atoms): 13 s on 4 vCPUs (Intel Xeon).", "r²SCAN+rVV10 single point, 3 runs (12 atoms): from 6 s (18 k-points) to 18 s (36 k-points, spin-polarised) on 4 vCPUs (Intel Xeon), summing to 32 s.", "r²SCAN+rVV10 relaxation (12 atoms, 36 k-points, 5 steps): 15 s on 4 vCPUs (Intel Xeon).", "r²SCAN+rVV10 single point with band energies (12 atoms, 36 k-points, bands at 47 k-points): 6 s on 16 vCPUs (AMD EPYC).", "r²SCAN+rVV10 single point with band energies (12 atoms, 36 k-points, bands at 8 k-points): 6 s on 4 vCPUs (Intel Xeon).", "r²SCAN+rVV10+SOC single point with band energies (12 atoms, 18 k-points, bands at 10 k-points): 5 s on 16 vCPUs (AMD EPYC).", "Together these used 7.3 vCPU-minutes."]}}